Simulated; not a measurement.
{"formula": "Ag2SeO3", "space_group": "P2_1/c", "property": "point defect", "of": {"defect": "F on O's site", "site": ["O", "4e", 0.3124, 0.2186, 0.812]}, "method": {"name": "r²SCAN supercell at one k-point, searched from several starting structures in PBEsol, corrected for its size, and set against HSE06's band edges", "program": "VASP 6.6.1, with our DFT code for the band edges and the permittivity, and pydefect 0.10.1 for the correction", "known_error": "Twenty donors' levels were 0.15 eV from measured ones on average, but the seven deeper than 0.1 eV were 0.4 off and the worst 1.4; formation energies were 0.5 eV off for Schottky and Frenkel pairs, nearly all in halides, and a like calculation of neutral oxygen vacancies was 0.8 eV off."}, "notes": ["Charges from +1 to −1 were calculated, in a supercell of 96 atoms whose images lie 11.9 Å apart. There, at one mean-value k-point, away from Γ, VASP relaxed twelve defect structures with PBEsol, and then, with r²SCAN, the best at each charge that the defect held. A relaxation stops, often at its first step in the second functional, once it is predicted to gain under 4 meV more in the first or 8 meV in the second, and that gain is counted. One that runs out of steps may have up to 50 meV left. The size correction (after Kumagai and Oba) uses a static permittivity of 8.4 to 11.7 by axis. Of three sites it is on the one that is lowest at a charge of +1, by 0.09 and 0.18 eV in PBEsol. Its other charges were started only there, and on another site its levels may differ.", "The remaining notes are on the crystal's structure and ground state.", "r²SCAN puts Cu's and Ag's filled d levels too high, so such a compound's gap is typically 0.8 to 1.5 eV too narrow, and can close."], "caution": "Some of these results are doubtful; see the notes after them.", "structure": {"cell": {"a": 4.821, "b": 10.358, "c": 6.986, "beta": 89.7}, "sites": [["Ag", "4e", 0.2293, 0.0848, 0.1271], ["Ag", "4e", 0.2217, 0.7492, 0.0965], ["Se", "4e", 0.2515, 0.0924, 0.6578], ["O", "4e", 0.1034, 0.6064, 0.8557], ["O", "4e", 0.2739, 0.5347, 0.313], ["O", "4e", 0.3124, 0.2186, 0.812]], "relaxed_in": "r²SCAN", "starting_structure": "a calculated one from the Materials Project"}, "values": {"host_band_gap_eV": 3.35, "stable_charges": [1, 0, -1], "transition_levels": [{"charges": "+1/0", "above_valence_band_eV": 2.1, "below_conduction_band_eV": 1.24}, {"charges": "0/-1", "above_valence_band_eV": 2.15, "below_conduction_band_eV": 1.2}], "formation_energy_with_fermi_level_at_valence_band_top_eV": {"+1": -0.89, "0": 1.21, "-1": 3.36}, "formation_energy_with_fermi_level_in_mid_gap_eV": 0.78, "growth_for_these_energies": {"chemical_potentials_from_elements_at_0_K_eV": {"F": -2.34, "O": -0.99}, "in_equilibrium_with": ["solid SeO₂ from the Materials Project", "solid Ag₂Se from the Materials Project", "solid Ag₃SeF from OQMD"]}, "unpaired_electrons": {"+1": 0, "0": 1, "-1": 0}, "capture_of_a_carrier": {"charge_before": 0, "captures": "hole", "zero_phonon_line_eV": 2.1, "relaxation_energy_eV": 1.26, "mean_phonon_energy_meV": 17, "huang_rhys_factor": 74.9, "classical_barrier_to_nonradiative_capture_eV": 0.14, "emission_peak_if_radiative_eV": 0.84, "emission_width_at_300_K_eV": 0.61}}, "ground_state": {"method": "r²SCAN", "program": "our DFT code", "energy_above_hull_meV_per_atom": 0, "magnetic_order": "none"}, "notes_on_the_results": {"notes": ["Aligned by the mean electrostatic potential, HSE06's valence-band top lies 0.82 eV below r²SCAN's, and its conduction-band bottom 0.35 eV above r²SCAN's, whose gap is 2.18 eV with the supercell's settings. Unless it is said below, a deep level stays put while those edges move, so its depth changes by that edge's shift.", "At a charge of +1, it has 1 Se at 1.94 Å and 1 Ag at 2.47 Å, where O had 1 Se at 1.72 Å and 1 Ag at 2.36 Å. At a charge of 0, with one unpaired electron and 69% of the atoms' spin on one Se and two O, it has 3 Ag at 2.30 to 2.68 Å and 2 Se at 2.53 to 2.75 Å, where O had 1 Se at 1.72 Å and 3 Ag at 2.36 to 2.67 Å, and lies 0.6 Å off the site, and one O atom has moved 1.0 Å away from the defect's site. At a charge of −1, it has 2 Ag at 2.22 to 2.34 Å and 1 Se at 2.57 Å, where O had 1 Se at 1.72 Å and 1 Ag at 2.36 Å, and lies 0.9 Å off the site, and one O atom has moved 1.0 Å away from the defect's site.", "By these energies the crystal can't form from O₂ at 1000 K and 1 bar (−1.10 eV for O), so the growth that needs the least of that gas is taken, whether or not it is the best.", "At a charge of 0 the defect can capture a hole from the valence-band top, which frees 2.10 eV. The atoms then move, by 16.1 amu^½ Å in mass-weighted distance, and give 1.26 eV to phonons, so the emission peaks at 0.84 eV. Of that relaxation, 0.18 eV is the correction for the cell's size, mostly for the ions' polarisation beyond it. The motion and its forces are only those within the cell. By the forces that set off that motion, the phonons' mean energy is 17 meV, and so the Huang–Rhys factor is 75. That makes the band 0.34 eV wide at half its height in the cold, and 0.61 eV at 300 K. The two states' parabolas cross 0.14 eV up, which is the classical barrier to capture without light. Any error in HSE06's gap passes into these energies. Stiff modes rule the phonons' mean energy, so the Huang–Rhys factor is a lower bound. The hole is taken from its band's edge, though by this method it first traps itself in this crystal, by 0.44 eV, which would lower the zero-phonon line by as much. In our tests in GaN, this method's emission peaks were 0.15 to 0.9 eV too low.", "At a charge of −1 at least one starting structure didn't settle, or rearranged the whole cell, and is left out.", "With the Fermi level less than 0.89 eV above the valence-band top its energy is below zero, so it would form until it had pushed the Fermi level back.", "The charge 0 is stable by only 0.02 eV, which is within this method's error, so it may not be stable at all. Only the nearest neighbours are listed, so longer bonds may be left out. HSE06 often makes so wide a gap too narrow, by a few tenths of an eV or, in the widest, by over 2 eV, so levels may lie further from one edge or both than is given, and one just inside the true gap may be missed. The edges' error also passes into the formation energies of charged states, and of those with a shallow or localised carrier."]}, "run_times": {"this_property": ["Our DFT code, r²SCAN single point (24 atoms, 36 k-points): 17 s on 4 vCPUs (AMD EPYC).", "Our DFT code, HSE06 single point with band energies (24 atoms, 45 k-points, bands at 3 k-points): 5.8 min on 16 vCPUs (AMD EPYC).", "Our DFT code, r²SCAN single point with band energies (24 atoms, 72 k-points, bands at 4 k-points): 13 s on 16 vCPUs (AMD EPYC).", "Our DFT code, r²SCAN DFPT Γ-point phonons, permittivity and Born charges with their ground state (24 atoms, 48 k-points, further k-points of its own for the field's response): 2.4 min on 16 vCPUs (AMD EPYC).", "pydefect, finite-size charge corrections, 13 runs: 2 to 3 s each on 4 vCPUs (AMD EPYC), summing to 36 s.", "Its runs, timed or not, include those on the perfect crystal, and any on an element, but not those behind its hull of competing phases."]}}